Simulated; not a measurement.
{"formula": "Pb2NbO2(SeO3)2Cl", "space_group": "P2_1", "property": "an insulator's quasiparticle gap, as photoemission measures it", "method": {"name": "a repeat of G₀W₀, starting from the crystal as relaxed in r²SCAN", "program": "VASP 6.6.1", "settings": {"start": "r²SCAN"}, "as_run": ["G₀W₀ was repeated only on a coarser k-mesh and with the smaller bases, with no estimate of the repeat's own error. The corrections for finer meshes and for the largest basis are our DFT code's in both results, and are unchecked."], "by_quantity": ["band gap, least direct gap: G₀W₀ from r²SCAN"], "the_first_calculation_in_general": "One step of many-body perturbation theory corrects a starting functional's band edges for screened exchange and correlation. Excitons, phonons and spin–orbit coupling, which usually lower absorption edges, are left out. Started from r²SCAN it averaged 0.1 eV above 24 simple solids' measured gaps, and started from HSE06 0.3, scattering by 0.2. From r²SCAN, shallow filled d levels left gaps too narrow, by 1.4 eV in CuCl and 0.5 in ZnO, probably partly because our basis is incomplete. Our DFT code calculates the quasiparticle levels. Our own scripts extrapolate them in plane waves and k-points, interpolate the corrections onto the crystal's denser bands, and for heavy atoms may estimate spin–orbit coupling from its effect in r²SCAN."}, "caution": "Some of these results are doubtful; see the notes after them.", "structure": {"cell": {"a": 8.656, "b": 5.429, "c": 10.803, "beta": 112.31}, "sites": [["Pb", "2a", 0.1837, 0, 0.202], ["Pb", "2a", 0.3122, 0.4523, 0.5213], ["Nb", "2a", 0.342, 0.4465, 0.9302], ["Se", "2a", 0.1142, 0.9479, 0.7932], ["Se", "2a", 0.483, 0.4443, 0.2715], ["Cl", "2a", 0.1421, 0.9306, 0.4523], ["O", "2a", 0.0918, 0.3998, 0.2654], ["O", "2a", 0.1262, 0.2184, 0.8807], ["O", "2a", 0.1759, 0.7344, 0.923], ["O", "2a", 0.3185, 0.3815, 0.1267], ["O", "2a", 0.3289, 0.505, 0.7648], ["O", "2a", 0.421, 0.6967, 0.3339], ["O", "2a", 0.4383, 0.2198, 0.3672], ["O", "2a", 0.4695, 0.1415, 0.9637]], "relaxed_in": "r²SCAN", "starting_structure": "a measured one from the Crystallography Open Database"}, "values": {"band_gap_by_G₀W₀_from_r²SCAN_in_eV": 4.38, "least_direct_gap_by_G₀W₀_from_r²SCAN_in_eV": 4.46, "excess_of_the_least_direct_gap_over_the_band_gap_by_G₀W₀_from_r²SCAN_in_eV": 0.08}, "notes_on_the_results": {"notes": ["VASP repeated G₀W₀ from r²SCAN on the ground state's structure, with its own PAW files, on 2 k-points. A band edge lies off that mesh, so the two codes are taken to differ there as they do on it. VASP also repeated the runs that extrapolate the basis, up to a cutoff of 165 eV in the screening, on a coarse mesh. The corrections for finer meshes and higher cutoffs are our DFT code's.", "Band gap by G₀W₀: 4.38 eV with VASP's runs in place of those of our DFT code, against 4.40 from our DFT code alone. The least direct gap is 4.46 eV, against 4.47.", "G₀W₀ was repeated only on a coarser k-mesh and with the smaller bases, with no estimate of the repeat's own error. The corrections for finer meshes and for the largest basis are our DFT code's in both results, and are unchecked."]}, "run_times": {"this_calculation": ["VASP, G₀W₀@r²SCAN quasiparticle energies with their ground state, 2 runs (28 atoms, 2 k-points): 23 min (1,232 bands, 100 eV screening cutoff) and 29 min (1,312 bands, 105 eV screening cutoff) on 16 vCPUs.", "VASP, G₀W₀@r²SCAN quasiparticle energies with their ground state (28 atoms, 2 k-points, 2,400 bands, 165 eV screening cutoff): 25 min on 60 vCPUs (Intel Xeon).", "Together these used 39 vCPU-hours."]}}